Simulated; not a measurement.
{"formula": "Y4Zr3O12", "space_group": "P-1", "property": "point defect", "of": {"defect": "Y on Zr's site", "site": ["Zr", "2i", 0.1518, 0.6025, 0.3301]}, "method": {"name": "HSE06 supercell at one k-point, with the atoms held where r²SCAN left them after a search in PBEsol, and corrected for its size", "program": "VASP 6.6.1, with our DFT code for the band gap and the permittivities, and pydefect 0.10.1 for the correction", "known_error": "This sort of defect wasn't checked systematically, but donors' levels deeper than 0.1 eV were 0.3 eV from measured ones on average, and anion vacancies' 0.5 eV; it binds localised holes less deeply than our study in r²SCAN, by up to 2 eV in the widest gaps."}, "notes": ["This Y has no valence electron left to give once the defect's charge is −1, so at +1 the further holes are on the host's atoms. Only the nearest neighbours are listed, so longer bonds may be left out.", "The remaining notes are on the crystal's structure and ground state.", "The gap in r²SCAN is typically 20 to 30% too narrow, by our tests."], "caution": "Some of these results are doubtful; see the notes after them.", "structure": {"cell": {"a": 6.318, "b": 6.37, "c": 6.552, "alpha": 99.88, "beta": 98.48, "gamma": 99.61}, "sites": [["Y", "2i", 0.3027, 0.1345, 0.6097], ["Y", "2i", 0.3871, 0.6996, 0.8659], ["Zr", "1a", 0, 0, 0], ["Zr", "2i", 0.1518, 0.6025, 0.3301], ["O", "2i", 0.0224, 0.6788, 0.8823], ["O", "2i", 0.0787, 0.9126, 0.3046], ["O", "2i", 0.1716, 0.4303, 0.5746], ["O", "2i", 0.3138, 0.0662, 0.9406], ["O", "2i", 0.4114, 0.8115, 0.5657], ["O", "2i", 0.4137, 0.5837, 0.1795]], "relaxed_in": "r²SCAN", "starting_structure": "a calculated one from the Materials Project"}, "values": {"host_band_gap_eV": 5.83, "stable_charges": [1, -1], "transition_levels": [{"charges": "+1/-1", "above_valence_band_eV": 0.91, "below_conduction_band_eV": 4.91}]}, "ground_state": {"method": "r²SCAN", "program": "our DFT code", "energy_above_hull_meV_per_atom": 0, "magnetic_order": "none"}, "notes_on_the_results": {"notes": ["Charges from +3 to −1 were calculated, in a supercell of 76 atoms whose images lie 9.7 Å apart. There, at one mean-value k-point, away from Γ, VASP relaxed 15 defect structures with PBEsol, and then, with r²SCAN, the best at each charge that the defect held. A relaxation stops, often at its first step in the second functional, once it is predicted to gain under 4 meV more in the first or 8 meV in the second, and that gain is counted. One that runs out of steps may have up to 50 meV left. The size correction (after Kumagai and Oba) uses a static permittivity of 17 to 22 by axis. Of two sites it is on the one that is lowest at a charge of −1, by 0.26 eV in PBEsol. Its other charges were started only there, and on another site its levels may differ.", "VASP then ran HSE06 on three of the defect's structures and on the perfect cell, with the atoms held. Those are the states that were stable in r²SCAN or might become so, and the hybrid hasn't tested any other charge. The valence-band top is the perfect cell's highest level, moved by r²SCAN's step from its k-point to the true top, and the gap of 5.8 eV is HSE06's by our DFT code.", "As the Fermi level rises through the gap, the defect's charge goes from +1 to −1. (+1/−1) lies 0.91 eV above the valence-band top and 4.91 eV below the conduction-band bottom. It takes more than one electron at once (negative U), and there the charge 0 lies 0.24 eV higher.", "Counting from the valence-band top, the study from r²SCAN's energies, in the same gap, has (+1/0) unsettled at 0.59 eV; (0/−1) at 1.00 eV. That study's energy at a charge of 0 isn't plain r²SCAN's, whose self-interaction tends to spread a carrier. The trapped hole's energy is taken from its orbital, as calculated in the same structure without that carrier.", "At a charge of −1, it has 6 O at 2.19 to 2.31 Å, where Zr had 6 O at 2.06 to 2.21 Å. At a charge of +1, it has 6 O at 2.19 to 2.23 Å, where Zr had 6 O at 2.06 to 2.21 Å, and 2 O atoms have moved 0.8 to 0.9 Å off their sites, and two O have formed a bond of 1.50 Å.", "At a charge of +1, HSE06 leaves a force of 0.8 eV/Å, net of any in the perfect cell, on an atom, so that state might gain up to some tenths of an eV by relaxing. With self-interaction taken out, the study in r²SCAN traps a hole 1.00 eV from the valence-band top, at a charge of 0. Methods can differ by half an eV or more on such a carrier, even on one structure.", "HSE06 often makes so wide a gap too narrow, by a few tenths of an eV or, in the widest, by over 2 eV, so levels may lie further from one edge or both than is given, and one just inside the true gap may be missed."]}, "run_times": {"this_property": ["Our DFT code, r²SCAN single point (19 atoms, 48 k-points): 14 s on 4 vCPUs (Intel Xeon).", "Our DFT code, HSE06 single point with band energies (19 atoms, 3×3×3 k-mesh, bands at 8 k-points): 1.9 min on 16 vCPUs (Intel Xeon).", "Our DFT code, r²SCAN single point with band energies (19 atoms, 100 k-points, bands at 4 k-points): 33 s on 4 vCPUs (Intel Xeon Platinum 8488C).", "Our DFT code, r²SCAN DFPT Γ-point phonons, permittivity and Born charges with their ground state (19 atoms, 48 k-points, further k-points of its own for the field's response): 32 s on 16 vCPUs (AMD EPYC).", "pydefect, finite-size charge corrections, 26 runs: 2 to 4 s each on 4 vCPUs (AMD EPYC), summing to 64 s.", "Its runs, timed or not, include those on the perfect crystal, and the semilocal search for the defect's structures."]}}